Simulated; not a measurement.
{"formula": "YMn6Ge6", "space_group": "P6/mmm", "property": "surface energy and work function", "of": {"face": "(0 0 0 1)", "termination": "half a plane of Ge, with Ge at 1.26 Å beneath it as cut"}, "method": {"name": "r²SCAN on a slab", "program": "dft", "known_error": "In our r²SCAN tests on four faces of Fe and Ni, work functions were 0.25 to 1.0 eV too low, and Fe's mean surface energy matched measurement; other magnets' are untested."}, "notes": ["The slab was started in the crystal's magnetic order, and no other was tried at the face.", "The surface stress is rough: in our test on one face of a metal, it went from 0.8 to 1.9 N/m with the mesh and the thickness.", "The moments are sizes, for each element's outermost atoms, however deep those lie. Each is within a sphere whose radius is about 0.4 of its atom's shortest bond, so a change in that bond at the face changes the value by that alone.", "The cut leaves half of one plane on each side, and a face that ends in a whole plane can have very different values.", "The cut breaks 25.8 Mn–Ge (2.52 Å) and 4.3 Ge–Ge (2.53 Å) bonds per nm², for the two new faces together.", "The slab is bare and stoichiometric. A learned potential (PET-OMat) chose its cut and starting positions, from which r²SCAN relaxed it. A reconstruction may have been missed, and no other thickness was tried.", "The remaining notes are on the crystal's structure and ground state.", "r²SCAN can give a metal moments that are too large, or that the real one lacks, and can choose the wrong order."], "structure": {"cell": {"a": 5.183, "c": 8.145}, "sites": [["Y", "1a", 0, 0, 0], ["Mn", "6i", 0.5, 0, 0.2517], ["Ge", "2c", "1/3", "2/3", 0], ["Ge", "2d", "1/3", "2/3", 0.5], ["Ge", "2e", 0, 0, 0.3448]], "relaxed_in": "r²SCAN", "starting_structure": "a calculated one from the Materials Project", "slab": {"atoms": 52, "thickness_A": 16.3, "surface_cell": {"a": 5.18, "b": 8.98, "gamma": 90.0}}}, "values": {"surface_energy_J_per_m2": 1.69, "work_function_eV": 5.01, "tensile_surface_stress_averaged_over_directions_N_per_m": 1.0, "outer_atoms_move_out_from_slab_middle_A": {"Ge": 0.06}, "moment_within_spheres_of_topmost_atoms_μB": {"Mn": {"least": 2.48, "greatest": 3.22}}, "their_moment_within_spheres_in_the_crystal_μB": {"Mn": 2.46}}, "ground_state": {"method": "r²SCAN", "program": "dft", "energy_above_hull_meV_per_atom": 36, "magnetic_order": "antiferromagnetic"}, "notes_on_the_results": {"notes": ["Another cut of this face gives 1.6 J/m², as the mean of its two sides."]}, "run_times": {"this_property": ["The learned potential PET-OMat, first guess at the structure, which DFT may not use (26 atoms): 12 s on 4 vCPUs (AMD EPYC).", "The learned potential PET-OMat, screening and relaxations of candidate slabs, 3 runs (at most 96 atoms): from 53 s (1 face) to 2.8 min (5 faces) on 16 vCPUs, summing to 4.6 min.", "r²SCAN relaxation in a fixed cell, 5 runs (spin-polarised, cell with vacuum): from 41 s (26 atoms, 49 k-points, 4 steps) to 6.7 min (78 atoms, 14 k-points, 6 steps) on 16 vCPUs, summing to 19 min.", "r²SCAN single point, 9 runs (spin-polarised): from 36 s (26 atoms, 121 k-points, cell with vacuum) to 4.1 min (52 atoms, 308 k-points) on 16 vCPUs, summing to 24 min.", "Together these used 13 vCPU-hours.", "These runs were for 5 cuts of its faces together."]}}